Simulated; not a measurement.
{"formula": "IrBi4Br2", "space_group": "C2/m", "property": "electric field gradients and quadrupole couplings", "method": {"name": "r²SCAN+rVV10", "program": "dft", "known_error": "These runs use's own PAW data, which differ from the ground state's."}, "notes": ["Spin–orbit coupling is left out, which can move the gradients at and beside Ir and Bi. In our tests it moved some heavy elements' by next to nothing, and Bi's in Bi₂Se₃ by over half.", "The remaining notes are on the crystal's structure and ground state.", "The ground state's two gaps alone don't show whether spin–orbit coupling has inverted the bands."], "caution": "The crystal's structure or ground state is in some doubt; see the notes after the results.", "structure": {"cell": {"a": 16.258, "b": 6.635, "c": 9.915, "beta": 124.6}, "sites": [["Ir", "4g", 0, 0.2114, 0], ["Bi", "4i", 0.082, 0, 0.2919], ["Bi", "4i", 0.1638, 0, 0.0479], ["Bi", "4i", 0.3408, 0, 0.81], ["Bi", "4i", 0.4443, 0, 0.1625], ["Br", "4i", 0.1011, 0, 0.7062], ["Br", "4i", 0.3033, 0, 0.4142]], "relaxed_in": "r²SCAN+rVV10", "starting_structure": "a calculated one, made by putting other elements into a structure from the Materials Project or the Crystallography Open Database and relaxing it with the learned potential PET-OMat"}, "values": {"sites": {"Ir": {"Vzz_1e21_V_per_m2": 6.11, "asymmetry": 0.56, "isotope": "191Ir", "quadrupole_coupling_size_MHz": 121, "highest_NQR_line_MHz": 63.4}, "Bi1": {"Vzz_1e21_V_per_m2": 96.5, "asymmetry": 0.55, "Vzz_axis": "towards a neighbouring Br", "isotope": "209Bi", "quadrupole_coupling_size_MHz": 985, "highest_NQR_line_MHz": 160}, "Bi2": {"Vzz_1e21_V_per_m2": 105, "asymmetry": 0.43, "Vzz_axis": "towards a neighbouring Br", "isotope": "209Bi", "quadrupole_coupling_size_MHz": 1070, "highest_NQR_line_MHz": 176}, "Bi3": {"Vzz_1e21_V_per_m2": -21.5, "asymmetry": 0.54, "Vzz_axis": "towards a neighbouring Bi", "isotope": "209Bi", "quadrupole_coupling_size_MHz": 219, "highest_NQR_line_MHz": 35.6}, "Bi4": {"Vzz_1e21_V_per_m2": -54.5, "asymmetry": 0.49, "Vzz_axis": "at 39° to its shortest bond (to Bi)", "isotope": "209Bi", "quadrupole_coupling_size_MHz": 556, "highest_NQR_line_MHz": 90.8}, "Br1": {"Vzz_1e21_V_per_m2": 18.5, "asymmetry": 0.67, "isotope": "79Br", "quadrupole_coupling_size_MHz": 138, "highest_NQR_line_MHz": 74.1}, "Br2": {"Vzz_1e21_V_per_m2": 19.7, "asymmetry": 0.46, "isotope": "79Br", "quadrupole_coupling_size_MHz": 147, "highest_NQR_line_MHz": 76.2}}}, "ground_state": {"method": "r²SCAN+rVV10", "program": "dft", "energy_above_hull_meV_per_atom": 56, "magnetic_order": "none"}, "notes_on_the_results": {"notes": ["The gradients are for atoms at rest. Vzz is the tensor's principal value of largest size. A coupling is the size of eQVzz/h, for the isotope's tabulated quadrupole moment Q (Stone, IAEA, INDC(NDS)-0833, 2021, and for Bi arXiv:2503.19488). A site's number counts its element's sites in the structure's order.", "By Löwdin's projections in the DFT code, Bi1's p orbital along the axis of Vzz holds 0.67 electrons, and the two across it 1.02 each on average; Bi2's p orbital along the axis of Vzz holds 0.64 electrons, and the two across it 1.05 each on average; Bi4's p orbital along the axis of Vzz holds 1.12 electrons, and the two across it 0.96 each on average. These counts move charge from anions to cations, so they compare only between sites with like neighbours, and to about 0.03 electron. In our tests such counts followed large changes of a gradient, but not always those of about 10%.", "The gradient at Ir is less sure than the known error says.", "At Ir, Br1 and Br2, a coarser mesh of k-points may change the gradient by up to a quarter, or by 0.04 × 10²¹ V/m² where it is small.", "The remaining notes are on the crystal's structure and ground state.", "The crystal's relaxation moved far from the starting structure.", "The ground state's bands, in r²SCAN+rVV10, touch or overlap only slightly, and that functional can close a real gap."]}, "run_times": {"this_property": ["r²SCAN+rVV10 single point with electric field gradients (14 atoms, 480 k-points): 70 s on 16 vCPUs (Intel Xeon).", "r²SCAN+rVV10 single point with electric field gradients on a coarser k-mesh as a check (14 atoms, 192 k-points): 90 s on 4 vCPUs (Intel Xeon).", "r²SCAN+rVV10 single point (14 atoms, 192 k-points): 44 s on 16 vCPUs (Intel Xeon).", "Together these used 36 vCPU-minutes."]}}